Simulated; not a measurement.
{"subject": "Segregation of C as an interstitial to the coincidence interface of B20 CoSi(001) with Ru(0001)", "series": ["Guests as interstitials at the coincidence interface of B20 CoSi(001) with Ru(0001), in which the guest changes", "C as an interstitial at the interfaces of CoSi (B20), in which the other material or the faces that meet changes"], "method": "Plane-wave PAW r²SCAN, at a cutoff of 510 eV, with no spin–orbit coupling, zero-point energy or entropy. The periodic cell has 180 sites and one guest for every 0.96 nm² of the interface, 9.8 Å from its images. Its size is fixed, and its second interface, whose atoms are held, is 13.6 Å away across the CoSi. The learned potential PET-MAD proposed forms at the interface from 66 starts. r²SCAN relaxed 6 of those forms, mostly the likeliest to be lowest. The perfect crystal, in a cell of 128 sites, was searched likewise. Throughout, the perfect crystal included, the guest is an added atom. It may prefer another sort of site, which isn't compared here. A guest beside a vacancy wasn't tried, and a large one may lie lower there. Nor was it tried on the sites of the Ru or inside that, where it may lie lower. Relaxations ran to 0.015 eV/Å, looser than the program's default, on 4 k-points with a Gaussian smearing of 0.25 eV. Each energy is a single point on 26 k-points, at a smearing of 0.15 eV, with a search for lower electronic states, extrapolated to no smearing. In those the program solves a few k-points and interpolates to the rest, which isn't its default, and the search's trials take a coarser mesh. The other cells' meshes are about as dense. The other methods are such single points on r²SCAN's lowest structures, scaled to their own volume of CoSi: PBEsol (390 eV, lengths × 1.0007) and RPBE (390 eV, lengths × 1.0174). Neighbours are an element's atoms up to 1.25 times as far as its nearest. A segregation energy is a form's energy less that of the guest's lowest form in the perfect crystal, so a negative one means that the interface binds it. Whether the guest would dissolve or precipitate isn't tested.", "known_errors": "In our tests on 6 cases at interfaces, twice the area moved the lowest segregation energy by 0.04 eV on average (8% of the mean size, and at most 0.11 eV), and the change in the work of separation by 0.07 eV on average (8% of the mean size, and at most 0.18 eV). Harder searches on other potentials found a form over 0.05 eV lower, in the bulk or at the interface, in none of 20 random cases, and on the faces in 4 of 20. None of those tests had a compound wire or SiO2. An added guest in a conducting compound has many forms. ", "lab_check": "Too few measurements could be compared to pass or fail our segregation energies at interfaces. Against the only one, a loosely measured enthalpy at Al's interface with Al₂O₃, r²SCAN bound the guest too weakly, by 57% of the measured size.", "clean_interface": {"method": "r²SCAN", "surface_cells_of_wire_and_partner": [5, 15], "angle_between_their_shortest_lattice_vectors_deg": 11.6, "wire_strain_percent": 0, "partner_principal_strains_percent": [2.5, -1.4], "wire_thickness_A": 13.6, "partner_thickness_A": 8.5, "wire_atoms_in_a_full_layer": 20, "wire_atoms_added_at_the_interface": 0, "wires_outer_layers": [{"atoms": 20, "spacing_from_the_partners_first_layer_A": 2.33}], "pairs_across_the_interface": {"Co-Ru": {"shortest_A": 2.32, "within_3.26_A": {"pairs_per_nm2": 27.1, "mean_A": 2.82}}, "Si-Ru": {"shortest_A": 2.28, "within_3.08_A": {"pairs_per_nm2": 25.0, "mean_A": 2.67}}}, "work_of_separation_J_m2": 3.57, "work_of_parting_one_layer_within_the_wire_J_m2": 3.4, "doubts": ["Some of these results are doubtful; see the notes after them."], "found_by": "learned potentials' searches over translations and the number of the wire's formula units, with the lowest forms relaxed in r²SCAN. The orientation and termination were chosen, and the interface was kept sharp.", "notes_on_the_results": {"doubts": ["It has an electronic state 0.23 eV a cell below the one in which it was relaxed."]}}, "doubts": ["Some of these results are doubtful; see the notes after them."], "in_the_perfect_crystal": [{"form": "interstitial", "r²SCAN": {"nearest_site_of_the_clean_cell_A": 1.27, "guest_to_neighbours_A": {"Si": [1.73, 1.77], "Co": [1.81, 1.95, 2.01]}, "guest_Voronoi_volume_A3": 7.6, "largest_move_of_the_host_A": 0.48, "guest_Bader_charge_e": -2.06, "guest_Hirshfeld_moment_muB": 0.0}, "PBEsol": {"guest_Hirshfeld_moment_muB": 0.0}, "RPBE": {"guest_Hirshfeld_moment_muB": 0.0}}, {"form": "interstitial", "r²SCAN": {"nearest_site_of_the_clean_cell_A": 1.78, "guest_to_neighbours_A": {"Co": [1.85, 1.85, 1.85], "Si": [1.91, 1.92, 1.92]}, "guest_Voronoi_volume_A3": 6.7, "largest_move_of_the_host_A": 0.17, "guest_Bader_charge_e": -2.16, "guest_Hirshfeld_moment_muB": 0.0, "above_the_lowest_eV": 0.07}}], "at_the_interface": [{"form": "interstitial, 0.2 Å from the plane", "such_places_per_nm2": 1.04, "r²SCAN": {"nearest_site_of_the_clean_cell_A": 1.57, "guest_to_neighbours_A": {"Ru": [1.97, 2.05, 2.07], "Si": [1.99], "Co": [1.99, 2.07]}, "guest_Voronoi_volume_A3": 8.4, "largest_move_of_the_host_A": 0.42, "guest_Bader_charge_e": -1.27, "guest_Hirshfeld_moment_muB": 0.0, "segregation_energy_eV": -3.33}, "PBEsol": {"guest_Hirshfeld_moment_muB": 0.0}, "RPBE": {"guest_Hirshfeld_moment_muB": 0.0}}, {"form": "interstitial, on the plane", "such_places_per_nm2": 1.04, "r²SCAN": {"nearest_site_of_the_clean_cell_A": 1.79, "guest_to_neighbours_A": {"Co": [1.91, 2.17], "Ru": [1.96, 2.03, 2.04], "Si": [2.34, 2.53, 2.61]}, "guest_Voronoi_volume_A3": 8.7, "largest_move_of_the_host_A": 0.25, "guest_Bader_charge_e": -0.9, "guest_Hirshfeld_moment_muB": 0.0, "segregation_energy_eV": -3.18}}, {"form": "interstitial, on the plane", "such_places_per_nm2": 1.04, "r²SCAN": {"nearest_site_of_the_clean_cell_A": 1.71, "guest_to_neighbours_A": {"Co": [1.9, 2.04], "Ru": [1.93, 2.01, 2.07], "Si": [2.23, 2.62]}, "guest_Voronoi_volume_A3": 8.7, "largest_move_of_the_host_A": 0.43, "guest_Bader_charge_e": -0.92, "guest_Hirshfeld_moment_muB": 0.0, "segregation_energy_eV": -3.11}}, {"form": "interstitial, on the plane", "such_places_per_nm2": 1.04, "r²SCAN": {"nearest_site_of_the_clean_cell_A": 1.56, "guest_to_neighbours_A": {"Co": [1.83, 2.08], "Ru": [1.98, 1.98, 1.99], "Si": [2.4, 2.41]}, "guest_Voronoi_volume_A3": 8.5, "largest_move_of_the_host_A": 0.34, "guest_Bader_charge_e": -0.87, "guest_Hirshfeld_moment_muB": 0.01, "segregation_energy_eV": -3.07}}, {"form": "interstitial, on the plane", "such_places_per_nm2": 1.04, "r²SCAN": {"nearest_site_of_the_clean_cell_A": 1.49, "guest_to_neighbours_A": {"Ru": [1.91, 1.94, 2.02], "Co": [1.92], "Si": [1.98]}, "guest_Voronoi_volume_A3": 8.9, "largest_move_of_the_host_A": 0.51, "guest_Bader_charge_e": -1.1, "guest_Hirshfeld_moment_muB": 0.0, "segregation_energy_eV": -2.91}}, {"form": "interstitial, 0.3 Å from the plane", "such_places_per_nm2": 1.04, "r²SCAN": {"nearest_site_of_the_clean_cell_A": 1.72, "guest_to_neighbours_A": {"Si": [1.98, 2.0], "Ru": [2.01, 2.05, 2.08], "Co": [2.03]}, "guest_Voronoi_volume_A3": 8.3, "largest_move_of_the_host_A": 0.26, "guest_Bader_charge_e": -1.54, "guest_Hirshfeld_moment_muB": 0.0, "segregation_energy_eV": -2.88}}], "lowest_form": {"segregation_energy_eV": {"r²SCAN": -3.33, "PBEsol": -3.46, "RPBE": -3.07}, "agreement": "The methods agree on the sign. In r²SCAN, PBEsol and RPBE the interface binds the guest. They span 0.39 eV, or 11% of the largest."}, "cohesion": {"method": "The cell is parted between its two materials by 13 Å of vacuum, with a dipole correction, and relaxed. The change in the work of separation is the guest's energy on the faces less that in its lowest form at the interface (Rice and Wang's measure), so a positive one strengthens it and a negative one embrittles it. This is ideal brittle parting, with no plasticity, and it matters only as far as the guest gathers there. r²SCAN relaxed 5 of the potential's forms on the faces. The two materials stay joined at the cell's second interface.", "lab_check": "This sort missed its lab check, of the sign of a guest's effect on adhesion. With the guest in the lowest form that counted on either face, r²SCAN (in some cases r²SCAN+rVV10) had the right sign in 12 of 13 cases where it lowers a measured adhesion, and in 6 of 11 where it raises one (3 of 11 before we found values on oxides' faces unsound, and stopped counting them). With the guest kept on the wire's face those were 9 of 13 and 9 of 11. Most of the measurements are loose, and a bare face can be far more reactive than a real one.", "doubts": ["Some of these results are doubtful; see the notes after them."], "with_the_guest_on_the_face_of_the_wire": {"form": "added, 0.5 Å beyond the outermost plane of the face of CoSi", "r²SCAN": {"guest_to_neighbours_A": {"Si": [1.78, 1.81], "Co": [2.04, 2.07]}, "largest_move_of_the_host_A": 0.38, "guest_Bader_charge_e": -2.06, "guest_Hirshfeld_moment_muB": 0.18, "change_in_work_function_eV": 0.08, "segregation_energy_eV": -2.73}, "PBEsol": {"guest_Hirshfeld_moment_muB": 0.0}, "RPBE": {"guest_Hirshfeld_moment_muB": 0.03}, "change_in_work_of_separation_eV_per_guest": {"r²SCAN": 0.6, "PBEsol": 0.87, "RPBE": 0.62}, "at_this_coverage": {"r²SCAN": {"J_m2": 0.1, "percent_of_the_clean_work": 2.8}}, "agreement": "The methods agree on the sign. In r²SCAN, PBEsol and RPBE it raises the work of this parting, which isn't the easiest. They span 0.27 eV, or 31% of the largest."}, "with_the_guest_on_the_face_of_the_other_material": {"form": "added, 1.0 Å beyond the outermost plane of the face of Ru", "r²SCAN": {"guest_to_neighbours_A": {"Ru": [1.91, 1.91, 1.92]}, "largest_move_of_the_host_A": 0.13, "guest_Bader_charge_e": -0.68, "guest_Hirshfeld_moment_muB": 0.0, "change_in_work_function_eV": 0.15, "segregation_energy_eV": -4.51}, "PBEsol": {"guest_Hirshfeld_moment_muB": 0.0}, "RPBE": {"guest_Hirshfeld_moment_muB": 0.0}, "change_in_work_of_separation_eV_per_guest": {"r²SCAN": -1.18, "PBEsol": -0.92, "RPBE": -1.08}, "at_this_coverage": {"r²SCAN": {"J_m2": -0.2, "percent_of_the_clean_work": -5.5}}, "agreement": "The methods agree on the sign. In r²SCAN, PBEsol and RPBE it lowers the work of separation of the interface. They span 0.26 eV, or 22% of the largest."}, "notes_on_the_results": {"doubts": ["In r²SCAN and RPBE, on the faces, the cell without the guest is magnetic, which may be an artefact.", "The clean CoSi parts more easily within itself, so this isn't where the joint would break, and its own atoms may also gain by staying on the other face."]}}, "structure": {"about": "The lowest form at the interface, relaxed in r²SCAN, in Å, from the guest outwards. The interface is normal to z.", "cell": [[8.764, 4.382, 0.0], [-4.382, 8.764, 0.0], [-0.445, -0.532, 22.014]], "atoms": "C 0.00 0.00 0.00; Ru -0.35 -1.59 1.12; Si 0.74 1.02 -1.53; Co -1.59 0.82 -0.86; Ru -0.90 1.21 1.38; Ru 1.70 0.30 1.13; Co -0.15 -1.27 -1.63; Si 2.11 -1.25 -0.80; Si -2.34 -1.44 -0.84; Co 2.94 0.92 -0.93; Ru -3.03 -0.58 1.21; Ru 0.20 -0.03 3.34; Ru 1.08 2.94 1.28; Co -0.20 3.07 -1.59; Co 1.94 -0.36 -2.96; Ru 2.33 -2.40 1.28; Si 0.73 -3.40 -1.43; Si -1.57 1.78 -2.95; Si -0.20 -0.41 -3.78; Co -2.44 -0.39 -2.93; Si 2.13 3.14 -0.77; Co -1.43 -3.54 -0.90; Si -2.40 3.13 -0.81; Ru -3.50 1.95 0.91; Ru -1.88 -1.72 3.26; Si -3.78 0.92 -1.45; Ru -2.41 -3.22 1.25; Ru -1.40 3.79 1.26; Ru -2.48 0.90 3.32; Si -1.53 -2.60 -3.00; Ru 0.75 -2.65 3.25; Ru 0.27 -4.12 1.10; Co 0.68 1.84 -3.84; Ru 2.24 1.77 3.29; Ru -0.39 2.66 3.44; Ru 2.81 -0.83 3.25; Ru 3.75 2.03 1.17; Ru 4.33 -0.57 1.00; Si 2.86 1.81 -3.01; Co 2.94 -3.49 -0.84; Co 0.68 -2.55 -3.85; Co 4.16 -1.30 -1.75; Si 2.82 -2.61 -3.00; Co -4.54 -1.32 -1.62; Si -3.68 -3.47 -1.36; Co 1.97 4.02 -2.93; Co -1.52 0.90 -5.10; Si -0.19 3.97 -3.76; Co -2.43 4.02 -2.93; Si 0.66 5.32 -1.55; Ru -0.90 1.15 5.40; Ru -0.32 -1.50 5.39; Ru -1.26 -4.37 3.28; Co -3.70 1.83 -3.83; Ru 0.56 5.53 1.01; Ru 1.75 0.35 5.37; Ru -3.05 3.50 3.28; Si 1.99 -1.24 -5.18; Ru -4.47 -0.89 3.40; Si 4.19 -0.39 -3.82; Ru -5.57 0.20 1.32; Ru 1.63 4.41 3.30; Co -4.60 3.09 -1.64; Si -2.39 -1.24 -5.17; Ru 4.81 0.87 3.27; Co -3.69 -2.54 -3.87; Si -4.57 -0.41 -3.77; Ru 3.44 -3.50 3.34; Co 2.86 0.91 -5.13; Si 0.61 0.94 -5.98; Si -0.19 -4.78 -3.76; Co -2.45 -4.72 -2.98; Co -5.95 1.03 -0.83; Co -0.25 -1.30 -6.04; Ru -2.89 -0.58 5.43; Ru -1.67 -5.89 1.23; Si -2.54 -5.64 -0.87; Ru -5.03 1.74 3.33; Ru 2.34 -2.32 5.35; Ru 1.25 2.95 5.46; Si 1.99 3.15 -5.16; Co -1.51 -3.48 -5.13; Si -2.40 3.14 -5.16; Ru 5.43 -1.76 3.22; Ru -2.34 -3.19 5.35; Co -0.26 3.08 -6.02; Ru -3.49 2.07 5.44; Ru 0.30 -4.10 5.43; Ru -1.52 3.83 5.43; Co 2.86 -3.49 -5.12; Co 5.07 -2.56 -3.87; Si -5.94 1.81 -3.00; Si 0.62 -3.44 -5.98; Ru 3.79 2.01 5.45; Ru 4.39 -0.61 5.36; Si -3.76 0.94 -5.97; Ru 0.23 0.06 7.42; Co 4.12 -1.29 -6.04; Co 1.92 -0.38 -7.32; Co -2.45 -0.39 -7.31; Si -1.58 1.75 -7.35; Ru 0.59 5.56 5.44; Ru -5.59 0.30 5.44; Ru -0.34 2.62 7.40; Si 5.00 0.95 -5.99; Ru 0.86 -2.53 7.41; Co 2.86 5.28 -5.11; Co 4.12 3.09 -6.03; Ru 2.74 -0.83 7.41; Si -1.58 -2.62 -7.36; Ru -2.44 0.92 7.54; Si -2.39 -5.62 -5.18; Ru -1.89 -1.73 7.61; Si 0.61 5.33 -5.98; Si 2.80 1.76 -7.36; Ru -1.79 -5.82 5.37; Si -0.21 -0.45 -8.18; Co -4.64 3.09 -6.03; Ru 2.19 1.79 7.74; Si 2.79 -2.62 -7.36; Co 0.65 1.79 -8.22; Co 1.92 4.00 -7.30; Co 0.65 -2.58 -8.23; Co -2.46 3.99 -7.30; Ru -4.42 -0.76 7.51; Ru -1.30 -4.32 7.50; Ru 3.35 -3.44 7.47; Ru 1.67 4.43 7.66; Ru -3.00 3.55 7.73; Si -0.22 3.95 -8.16; Ru -3.81 -3.56 7.42; Co -2.46 -4.77 -7.32; Co -3.73 1.80 -8.21; Ru -5.11 1.81 7.43; Si 4.17 -0.43 -8.19; Si -4.60 -0.44 -8.15; Co -3.72 -2.59 -8.22; Ru 5.44 -1.71 7.54; Si -0.22 -4.83 -8.17; Si -0.67 -0.91 9.47; Co 0.20 1.31 9.54; Si -5.97 1.76 -7.35; Co -1.53 0.85 -9.49; Si 1.97 -1.28 -9.60; Co 2.83 0.86 -9.50; Si -2.40 -1.29 -9.57; Co 5.03 -2.57 -8.22; Co 0.16 -3.20 9.51; Si -0.76 3.55 9.49; Si 1.94 3.12 -9.54; Si 3.81 -0.90 9.45; Co -1.54 -3.52 -9.49; Si -2.41 3.10 -9.52; Co 1.49 -0.93 10.24; Si 0.60 0.91 -10.36; Si -1.99 1.22 10.19; Co -4.12 1.19 9.55; Co 2.85 -3.50 -9.47; Co -0.28 -1.34 -10.44; Si 2.32 1.22 10.23; Si -2.06 -3.12 9.93; Si 2.35 -3.13 10.00; Co -2.87 -0.92 10.33; Co -0.29 3.07 -10.38; Co -4.30 -2.96 9.55; Si 0.58 -3.48 -10.34; Si -0.59 -5.41 9.48; Si -5.23 -0.89 9.63; Si -3.77 0.90 -10.32; Co 1.42 3.50 10.37; Co 4.60 -3.10 9.57; Co 2.84 5.26 -9.46; Co 4.09 -1.30 -10.43; Co -2.89 3.47 10.42; Co 4.08 3.08 -10.34; Si 4.99 0.93 -10.37; Si 6.35 -1.27 -9.60; Si 0.58 5.33 -10.33; Co -4.67 3.03 -10.41; Co -2.87 -5.25 10.28; Si -6.39 1.28 9.97"}, "notes_on_the_results": {"doubts": ["r²SCAN gives CoSi moments here that are probably that functional's error, and which have moved its values at such interfaces by up to about 30%. So the other methods are the better guide.", "In r²SCAN, at the interface, the cell without the guest is magnetic, which may be an artefact."]}, "run_times": ["relaxations with the learned potential PET-MAD, which propose the guest's sites, 3 runs (128 to 180 atoms): 185 to 719 s each on 16 vCPUs (AMD EPYC, Intel Xeon).", "r²SCAN relaxation, 15 runs (128 to 181 atoms): 131 to 1,041 s each on 8 vCPUs (AMD EPYC, Intel Xeon).", "r²SCAN single point, with a search for lower electronic states, in the DFT code, 11 runs (128 to 181 atoms): 32 to 241 s each on one H200.", "r²SCAN single point, with a search for lower electronic states, in the DFT code, 2 runs (129 atoms): 506 to 542 s each on 16 vCPUs (AMD EPYC).", "PBEsol stresses of the perfect crystal, for its lattice, in the DFT code (8 atoms): 11 s on 16 vCPUs (AMD EPYC).", "PBEsol single point, with a search for lower electronic states, in the DFT code, 2 runs (128 to 129 atoms): 222 to 359 s each on 16 vCPUs (AMD EPYC).", "RPBE stresses of the perfect crystal, for its lattice, in the DFT code (8 atoms): 11 s on 16 vCPUs (AMD EPYC).", "RPBE single point, with a search for lower electronic states, in the DFT code, 2 runs (128 to 129 atoms): 265 to 271 s each on 16 vCPUs (AMD EPYC).", "r²SCAN single point, with a search for lower electronic states, in the DFT code, in which at least one calculation stopped for want of memory (180 atoms): 9,975 s on 16 vCPUs (AMD EPYC).", "PBEsol single point, with a search for lower electronic states, in the DFT code, 5 runs (180 to 181 atoms): 18 to 33 s each on one H200.", "RPBE single point, with a search for lower electronic states, in the DFT code, 5 runs (180 to 181 atoms): 23 to 44 s each on one H200.", "r²SCAN relaxation, 8 runs (180 to 181 atoms): 32 to 62 s each on one H200."]}